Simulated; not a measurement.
{"film": "amorphous In–Zn oxide (In:Zn = 5:1)", "defect": "an oxygen vacancy", "method": "Plane-wave PAW DFT in VASP 6.6.1, with the potentials In_d, Ga_d_GW, Zn, O and H, at 450 eV, in a periodic amorphous cell of about 72 metal atoms, made self-consistent at the one k-point (¼, ¼, ¼). Each run begins with a rough one in PBEsol, which in a charged cell gives a BRMIX warning, as it starts from neutral atoms. Every run is a single point at a structure that r²SCAN relaxed in our DFT code, in a cell that a learned potential had quenched. A defect's structure is a minimum from a search about one site. It needn't be the lowest there, nor its charge the stable one. The cell has one defect for about 100 O, and a uniform background cancels any charge. Its O are matched to the perfect film's by the least movement, which also names any vacant site, and a distance from the defect is from the nearest of that site and its H. The O K edge is the absorption of X-rays by one O's 1s electron, in the dipole approximation, as the mean of three polarisations. The cell is made self-consistent, without spin, with a whole 1s electron or half of one taken from that O and from the cell, in the meta-GGA r²SCAN or LAK. With that density held, the empty levels are found at four special k-points. A line's energy is its level, plus the cost in total energy of the whole hole in the same functional, plus one constant for each method, which puts crystalline ZnO's highest peak at 537.6 eV, the median of seven published spectra, which span 1.1 eV. Lines are Gaussians, 1 eV wide at half height, and there are no vibrations or excitations of a second electron. Everything is for 528 to 548 eV. The edge is where the cross-section first reaches 0.25 Mb, the mean energy is weighted by it, and a peak is a maximum that stands out by 3% of the highest. An initial-state shift is the depth of r²SCAN's 1s level with no hole, less the mean in the perfect cell. For that, the levels of the half of the atoms that lie furthest from the defect are aligned with the perfect cell's. The O is the hydroxyl's, or at a vacancy the one within 4 Å whose level the vacancy changes most, up or down. It's compared with the O at the same site of the perfect film. A film's spectrum would be the mean over all its O. The initial-state shifts aren't corrected for the charged defect's periodic images or background. In, Ga and Zn count as bonded to O within 2.65, 2.35 and 2.5 Å, and to H within 2.45, 2.2 and 2.25, and H to O within 1.3.", "film's_making": "The film is modelled by 7 cubic, periodic and stoichiometric cells of 174 atoms, with no surface and no hydrogen of their own. A learned potential cooled each from a melt, at 30 K/ps from 1,900 to 700 K, at no pressure. Most compositions were cooled more slowly, but those like this one then tend to crystallise. 1 more of this film's cells was dropped for beginning to crystallise. r²SCAN relaxed the cells to zero pressure, though a cube keeps a shear stress of about 1 GPa, and aged them: it put a vacancy (neutral, and +2) or a proton at each O, or a hydride beside each metal atom, relaxed, undid that and relaxed again, and kept any form that was over 0.04 eV lower with no O–O or metal–metal bond. A wider search can still find lower ones. A sputtered or ALD film isn't made so, and its structure may differ.", "known_errors": "At three sites in r²SCAN with a whole hole, a 3×3×3 mesh in place of the four k-points changed the cross-section by 1% on average, and moved the edge and peaks by at most 0.1 eV, though a faint peak can come or go. No larger cell was tried, and no second code has repeated a spectrum.", "lab_check": "Six measured peaks of crystalline β-Ga₂O₃, In₂O₃ and Mg(OH)₂ were compared with our nearest ones. On the scale that we had fixed beforehand, from the highest peaks of ZnO and MgO, r²SCAN's with a whole hole were 1.0 eV off on average, or 30% of the peaks' spacing, which misses our bar of 15%. That matched different peaks of MgO, so after seeing the spectra we set the scale here on ZnO alone. On it the miss is 0.5 eV (15%) with a whole hole in either functional, which is no fresh test. Half a hole does as well on the oxides, but gives no separate first peak in the hydroxide. The heights weren't checked, and we found no measured spectrum of a film like these or of a defect.", "series": "O K edges: oxygen vacancies in amorphous In–Zn oxide (In:Zn = 5:1)", "cell": {"name": "cell 1, site 108, from a later search", "atoms_with_no_defect": "In60 Zn12 O102", "side_Å": 13.3, "film's_density_g/cm³": 6.63}, "charge": "+2", "metals_about_the_vacant_site_in_the_perfect_film": "In3", "atoms_within_4_Å_of_the_defect_or_described_below,_by_their_numbers_in_this_cell,_xyz_in_Å": "the vacant site: 0.00 0.00 0.00; O 95: -1.41 0.59 0.87; In 56: 0.23 0.03 1.91; In 22: -1.81 -0.39 -0.98; O 165: 2.04 0.51 0.89; O 130: -0.65 -1.85 -2.07; O 94: -1.46 1.61 -1.94; In 31: 2.86 -0.46 -0.67; O 78: 1.10 -1.84 2.15; O 85: 1.96 -2.34 -0.90; O 114: 2.36 0.11 -2.57; O 125: -2.96 -1.90 -0.06; O 102: 0.85 1.78 2.99; O 119: -0.79 3.46 0.61; In 8: -2.68 2.42 0.44; In 48: 1.25 -1.60 -3.11; In 50: 1.22 -3.43 0.76; O 149: -3.66 0.85 -0.57; In 47: -0.17 3.58 -1.45", "about_this_form": ["The perfect film here is a lower form of the cell, to which the search for this defect led.", "The film doesn't go back once this defect is undone, so its changes include a lasting rearrangement."], "O": "atom 149", "is": "the most changed O within 4 Å", "neighbours_(and_how_many_O_each_metal_has)": "In at 2.11 Å (5 O), In at 2.12 Å (5 O), In at 2.23 Å (6 O), In at 2.27 Å (6 O)", "from_the_defect_Å": 3.8, "in_the_perfect_film": "In at 2.13 Å (5 O), In at 2.14 Å (5 O), In at 2.25 Å (6 O), In at 2.37 Å (6 O)", "moved_from_there_Å": 0.3, "initial-state_shift_in_r²SCAN_eV": -0.06, "of_which_the_change_from_the_perfect_film_eV": -0.59, "absorption_in_the_perfect_film": {"cross-section_in_Mb_at_every_0.5_eV_from_528_eV": {"r²SCAN, whole hole": "0.00 0.00 0.00 0.00 0.01 0.03 0.08 0.20 0.45 0.79 1.13 1.31 1.21 0.89 0.61 0.49 0.47 0.51 0.59 0.68 0.68 0.66 0.67 0.65 0.55 0.44 0.37 0.35 0.34 0.30 0.26 0.25 0.27 0.26 0.26 0.28 0.30 0.32 0.33 0.34 0.35", "r²SCAN, half a hole": "0.00 0.00 0.00 0.00 0.02 0.06 0.13 0.26 0.45 0.75 1.14 1.42 1.37 1.07 0.79 0.63 0.59 0.66 0.75 0.79 0.82 0.87 0.87 0.81 0.69 0.57 0.51 0.46 0.40 0.33 0.31 0.32 0.32 0.30 0.30 0.31 0.33 0.35 0.36 0.37 0.37", "LAK, whole hole": "0.00 0.00 0.00 0.00 0.01 0.03 0.09 0.22 0.47 0.81 1.12 1.26 1.16 0.89 0.63 0.49 0.45 0.48 0.57 0.65 0.66 0.62 0.62 0.61 0.52 0.42 0.35 0.34 0.34 0.31 0.27 0.25 0.26 0.26 0.26 0.27 0.30 0.32 0.33 0.34 0.35"}, "peaks_in_eV_(and_Mb)": {"r²SCAN, whole hole": "533.6 (1.31), 537.8 (0.69)", "r²SCAN, half a hole": "533.6 (1.44), 538.8 (0.88)", "LAK, whole hole": "533.5 (1.26), 537.8 (0.67)"}, "edge_eV": {"r²SCAN, whole hole": 531.62, "r²SCAN, half a hole": 531.48, "LAK, whole hole": 531.57}, "mean_energy_eV": {"r²SCAN, whole hole": 537.89, "r²SCAN, half a hole": 537.95, "LAK, whole hole": 537.86}}, "absorption_with_the_defect": {"cross-section_in_Mb_at_every_0.5_eV_from_528_eV": {"r²SCAN, whole hole": "0.00 0.00 0.00 0.01 0.03 0.08 0.17 0.29 0.53 0.90 1.07 0.91 0.67 0.51 0.45 0.47 0.53 0.62 0.71 0.71 0.69 0.72 0.71 0.66 0.59 0.56 0.54 0.43 0.37 0.41 0.43 0.39 0.34 0.32 0.34 0.34 0.34 0.36 0.38 0.41 0.44", "r²SCAN, half a hole": "0.00 0.00 0.01 0.03 0.07 0.13 0.19 0.30 0.58 0.96 1.14 1.02 0.77 0.58 0.52 0.56 0.64 0.74 0.78 0.76 0.81 0.86 0.85 0.81 0.78 0.78 0.64 0.49 0.49 0.53 0.51 0.42 0.38 0.39 0.39 0.37 0.39 0.41 0.45 0.48 0.47", "LAK, whole hole": "0.00 0.00 0.00 0.01 0.04 0.10 0.19 0.31 0.57 0.91 0.99 0.83 0.65 0.53 0.47 0.46 0.50 0.58 0.68 0.68 0.66 0.68 0.67 0.63 0.56 0.54 0.53 0.44 0.38 0.41 0.41 0.37 0.32 0.32 0.34 0.35 0.35 0.36 0.38 0.41 0.43"}, "peaks_in_eV_(and_Mb)": {"r²SCAN, whole hole": "532.9 (1.07), 538.7 (0.73), 542.9 (0.43)", "r²SCAN, half a hole": "533.0 (1.14), 538.6 (0.86), 542.6 (0.53)", "LAK, whole hole": "532.8 (1.00), 537.2 (0.69), 542.8 (0.42)"}, "edge_eV": {"r²SCAN, whole hole": 531.36, "r²SCAN, half a hole": 531.32, "LAK, whole hole": 531.29}, "mean_energy_eV": {"r²SCAN, whole hole": 538.45, "r²SCAN, half a hole": 538.52, "LAK, whole hole": 538.45}}, "change_from_the_perfect_film_eV": {"edge": {"r²SCAN, whole hole": -0.27, "r²SCAN, half a hole": -0.16, "LAK, whole hole": -0.28}, "mean energy": {"r²SCAN, whole hole": 0.56, "r²SCAN, half a hole": 0.57, "LAK, whole hole": 0.59}}, "run_times": ["r²SCAN ground state, with core levels and field gradients, in VASP, 2 runs (173 to 174 atoms): 397 to 604 s each on 16 vCPUs (Intel Xeon).", "r²SCAN single point with a core hole, and its absorption at that density, in VASP, 2 runs (173 to 174 atoms): 1,630 to 2,201 s each on 16 vCPUs (Intel Xeon).", "r²SCAN single point with half a core hole, and its absorption at that density, in VASP, 2 runs (173 to 174 atoms): 1,885 to 2,124 s each on 16 vCPUs (Intel Xeon).", "LAK single point with a core hole, and its absorption at that density, in VASP, 2 runs (173 to 174 atoms): 2,218 to 2,295 s each on 16 vCPUs (AMD EPYC, Intel Xeon).", "LAK ground state, with core levels and field gradients, in VASP, 2 runs (173 to 174 atoms): 582 to 608 s each on 16 vCPUs (AMD EPYC, Intel Xeon)."]}